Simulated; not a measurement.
{"formula": "SrV3O7", "space_group": "Pnma", "property": "orbital make-up of the electronic states", "method": {"name": "r²SCAN+U (U = 1 eV on V), with Löwdin's projections of the states", "program": "our DFT code", "known_error": "In our tests on eleven compounds of Cr to Ni, VASP's U, which acts on other orbitals than our DFT code's, gave the d states 1 to 9 points more of the valence edge, in one made the lowest empty state another band's, and moved the d states' centre up by up to 0.4 eV and the anion's p down by up to 0.6 in the five where those were compared, while another choice of orbitals often changes a share by 10 to 60% of itself."}, "notes": ["Our DFT code projects the states on free atoms' orbitals, made orthogonal by Löwdin's method, and our own script averages over energy, so counts and shares are approximate.", "A shell's centre is the mean energy of the middle 80% of its filled states, over all its element's atoms, and its marks are the means around their 10% and 90% points. Its count includes its share of the bonds, so a formally empty shell has one too.", "What a shell has below the lowest energy that is counted, as in the 2s bands of N, O and F, is left out, so its count can be short.", "Energies are from the valence-band top, and states are counted down to −12 eV. A shell may have gaps between its marks, so its centre is a mean and needn't be a level. Weight in a distant band can pull a mark far out, and the centre too.", "The U lowers the filled states of the shell that it acts on and raises the empty ones, so these figures depend on its size.", "The shares of the highest filled and the lowest empty state are means over any states that are degenerate with them. Those within 0.3 eV can differ, since a flatter band nearby can outweigh that state.", "The rest of the states lies in shells that aren't named, such as most elements' outer s, or in no orbital, as between the atoms. Most metals' empty p shells aren't projected on, so their neighbours' counts and shares take in part of that weight.", "The empty d shell of Sr is projected on for the shares, and not for the counts.", "The d shell of Sr is wide enough to take in part of the neighbours' states, so its weight in the filled states can be too high.", "The remaining notes are on the crystal's structure and ground state.", "r²SCAN+U can choose the wrong magnetic order, or give one to a crystal that really has none.", "A U can give moments to a compound with one d electron that really has none, as it does the metal SrVO₃, and VO₂, whose ions really pair."], "caution": "The crystal's structure or ground state is in some doubt; see the notes after the results.", "values": {"filled_shells": {"V 3d": {"electrons_per_atom": 3.0, "centre_eV": -3.53, "lower_mark_eV": -5.7, "upper_mark_eV": -0.2}, "O 2p": {"electrons_per_atom": 4.9, "centre_eV": -4.01, "lower_mark_eV": -5.7, "upper_mark_eV": -2.7}}, "shares_within_0.3_eV_of_the_valence_band_top_percent": {"V 3d": 80, "O 2p": 18, "the rest": 1}, "shares_within_0.3_eV_of_the_conduction_band_bottom_percent": {"V 3d": 74, "O 2p": 20, "Sr 4d": 2, "the rest": 4}, "shares_of_the_highest_filled_state_percent": {"V 3d": 78, "O 2p": 21, "the rest": 1}, "shares_of_the_lowest_empty_state_percent": {"V 3d": 74, "O 2p": 20, "Sr 4d": 3, "the rest": 3}}, "structure": {"cell": {"a": 10.918, "b": 10.471, "c": 5.28}, "sites": [["Sr", "4c", 0.0726, 0.25, 0.2207], ["V", "4c", 0.293, 0.25, 0.7261], ["V", "8d", 0.1897, 0.5177, 0.7312], ["O", "4c", 0.4417, 0.25, 0.7178], ["O", "8d", 0.0455, 0.5516, 0.7415], ["O", "8d", 0.2273, 0.1201, 0.4923], ["O", "8d", 0.2315, 0.1203, 0.9653]], "relaxed_in": "r²SCAN+U (U = 1 eV on V)", "starting_structure": "a calculated one from the Materials Project"}, "ground_state": {"method": "r²SCAN+U", "program": "our DFT code", "energy_above_hull_meV_per_atom": 10, "magnetic_order": "antiferromagnetic"}, "notes_on_the_results": {"notes": ["The remaining notes are on the crystal's structure and ground state.", "The electrons with a U may settle in several states, and this is the lowest that a search found in this cell."]}, "run_times": {"this_property": ["Our DFT code, r²SCAN+U single point with density of states, 2 runs (44 atoms, 45 k-points, 330-point k-mesh for the density of states, spin-polarised): 5.0 to 5.2 min each on 16 vCPUs (AMD EPYC).", "Of these, the runs added for the analysis of the shells used 81 vCPU-minutes.", "Of these, the runs added for the analysis of the band edges used 82 vCPU-minutes."]}}